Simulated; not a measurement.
{"formula": "Sr3USc2As6", "space_group": "C2/m", "property": "relaxed structure and formation energy", "method": {"name": "r²SCAN+rVV10", "program": "dft", "known_error": "On compounds of Pa to Cm in our tests, with or without rVV10, it missed over 50 measured formation enthalpies by 0.07 to 0.08 eV per atom and 147 volumes by 2.2% on average. Its competing phases and elements may have used any of our builds. Put on one zero, their energies agreed within 0.13 meV per atom in nine of ten, but about one magnetic run in fifty ended in another state."}, "notes": ["A learned potential took the relaxation's first steps, and DFT finished it. No distortion of lower symmetry was looked for, except any that an order of spins or orbitals brings, so the crystal may be unstable against one.", "The values with spin–orbit coupling rest on a further run, with no atom moved. All the others leave it out. With Pa to Cm we haven't tested the coupling's effect on the formation energy against measurement, and it can differ much between functionals and between programs.", "The hull is built from a list of measured and predicted phases of these elements, in the same method. Most of those were relaxed by a learned potential and then loosely by DFT, which in a few left the potential's cell as it was.", "In our tests the cohesive energies of 22 transition metals missed by 0.4 eV per atom on average, and a compound carries its elements' errors in proportion.", "In our tests the cohesive energies of Th to Cm missed by up to 1 eV per atom.", "A label such as Sr1 counts that element's sites, in the structure's order.", "Our list of phases has no other structure of this formula, so none was compared.", "Uranium has no stable isotope, so this crystal is radioactive.", "With spin–orbit coupling a gap in r²SCAN+rVV10 is usually too narrow, so it needn't be nearer the real one than the gap without."], "caution": "Some of these results are doubtful; see the notes after them.", "values": {"formation_energy_eV_per_atom": -1.355, "energy_above_hull_meV_per_atom": 53, "cohesive_energy_eV_per_atom": 4.57, "band_gap_eV": 0.71, "gap_is_direct": false, "least_direct_gap_eV": 0.78, "density_g_per_cm3": 5.63, "volume_Å3_per_atom": 25.55, "magnetic_order": "none", "formation_energy_with_spin_orbit_eV_per_atom": -1.374, "band_gap_with_spin_orbit_eV": 0.58, "least_direct_gap_with_spin_orbit_eV": 0.59, "dimensions_of_bonding": 3, "is_polar": false, "nearest_neighbours_Å": {"U–As": 2.76, "Sc–As": 2.8, "Sr–As": 3.11}, "neighbours": {"Sr1": "6 As (4 at 3.11 and 2 at 3.15 Å) [SrAs₆ octahedron, angles 81 to 99°]", "Sr2": "6 As (2 at 3.11, 2 at 3.12 and 2 at 3.13 Å) [SrAs₆ octahedron, angles 81 to 98°]", "U": "6 As (2 at 2.76 and 4 at 2.77 Å) [UAs₆ octahedron, angles 86 to 94°]", "Sc": "6 As (4 at 2.80 and 2 at 2.81 Å) [ScAs₆ octahedron, angles 84 to 95°]", "As1": "1 U at 2.76 Å, 2 Sc at 2.80 Å and 3 Sr (2 at 3.12 and 1 at 3.15 Å)", "As2": "1 U at 2.77 Å, 2 Sc at 2.80 and 2.81 Å and 3 Sr (2 at 3.11 and 1 at 3.13 Å)"}, "lowest_mixture_of_other_formulas": [{"formula": "Sr2UAs3", "space_group": "Fddd", "share_of_atoms": 0.5, "formation_energy_eV_per_atom": -1.309, "structure_is_from": "Alexandria"}, {"formula": "ScAs", "space_group": "Fm-3m", "share_of_atoms": 0.333, "formation_energy_eV_per_atom": -1.612, "structure_is_from": "the Materials Project"}, {"formula": "SrAs", "space_group": "P-62m", "share_of_atoms": 0.167, "formation_energy_eV_per_atom": -1.297, "structure_is_from": "the Materials Project"}], "energy_above_that_mixture_meV_per_atom": 53}, "structure": {"cell": {"a": 7.103, "b": 12.297, "c": 7.407, "beta": 108.59}, "sites": [["Sr", "2a", 0, 0, 0], ["Sr", "4g", 0, 0.3314, 0], ["U", "2d", 0, 0.5, 0.5], ["Sc", "4h", 0, 0.1663, 0.5], ["As", "4i", 0.2417, 0, 0.7105], ["As", "8j", 0.2345, 0.3355, 0.7107]], "relaxed_in": "r²SCAN+rVV10", "before_relaxation": {"source": "a calculated one from the Alexandria database", "space_group": "C2/m", "cell": {"a": 7.153, "b": 12.386, "c": 7.46, "beta": 108.6}, "sites": [["Sr", "2a", 0, 0, 0], ["Sr", "4g", 0, 0.3315, 0], ["U", "2d", 0, 0.5, 0.5], ["Sc", "4h", 0, 0.1663, 0.5], ["As", "4i", 0.2413, 0, 0.7096], ["As", "8j", 0.2343, 0.3354, 0.71]]}}, "notes_on_the_results": {"notes": ["Through its 6 As, each Sr shares edges with 6 Sr, 2 U and 4 Sc, and corners with 2 U and 4 Sc. Through its 6 As, U shares edges with 6 Sr and 6 Sc, and corners with 6 Sr. Through its 6 As, Sc shares edges with 6 Sr, 3 U and 3 Sc, and corners with 6 Sr.", "The formation energy is relative to fcc Sr (ferromagnetic in r²SCAN+rVV10, unlike the real metal; the moments lower that metal by about 8 meV per Sr atom), α-U, hcp Sc (ferromagnetic in r²SCAN+rVV10, unlike the real metal; the moments lower that metal by about 40 meV per Sc atom) and grey As.", "No moments survive from a start with parallel spins.", "The band gap is indirect, from Γ to a point near k = (0.64, 0.01, −0.33). The least direct gap lies at a point near k = (0.45, 0, −0.34). Here k is in the reciprocal axes of the conventional cell.", "Spin–orbit coupling changes the gap by at most a third, and on average narrows the direct gaps by under a third of the least one, so the bands are taken not to be inverted by it.", "At its size, the gap in r²SCAN+rVV10 is typically 20 to 40% too narrow, by our tests, and can be under half the real one."]}, "run_times": {"relaxation_and_ground_state": ["The learned potential PET-OMat, first guess at the structure, which DFT may not use (12 atoms): 8 s on 4 vCPUs (Intel Xeon).", "r²SCAN+rVV10 single point, 2 runs (12 atoms): 17 s (36 k-points) and 45 s (32 k-points, spin-polarised) on 4 vCPUs (Intel Xeon).", "r²SCAN+rVV10 single point, 2 runs (12 atoms): 15 s (135 k-points) and 22 s (192 k-points) on 16 vCPUs (Intel Xeon).", "r²SCAN+rVV10 relaxation (12 atoms, 63 k-points, 4 steps): 71 s on 16 vCPUs (Intel Xeon).", "r²SCAN+rVV10 single point with band energies, 3 runs (12 atoms, 84 k-points): from 11 s (bands at 27 k-points) to 38 s (bands at 151 k-points) on 16 vCPUs (Intel Xeon), summing to 69 s.", "r²SCAN+rVV10+SOC single point with band energies, 2 runs (12 atoms, 36 k-points): 25 s (bands at 12 k-points) and 26 s (with a search for the band edges over many further k-points) on 16 vCPUs (Intel Xeon).", "Together these used 65 vCPU-minutes."]}}